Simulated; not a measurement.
{"formula": "Mg2GeO4", "space_group": "Pnma", "property": "point defect", "of": {"defect": "N on O's site", "site": ["O", "4c", 0.4082, 0.25, 0.2883]}, "method": {"name": "HSE06 supercell at one k-point, with the atoms held where r²SCAN left them after a search in PBEsol, and corrected for its size", "program": "VASP 6.6.1, with our DFT code for the band gap and the permittivities, and pydefect 0.10.1 for the correction", "known_error": "Only two deep acceptors' levels were checked, which were 0.06 and 0.13 eV deeper than measured."}, "notes": ["Charges from +1 to −1 were calculated, in a supercell of 112 atoms whose images lie 11.5 Å apart. There, at one mean-value k-point, away from Γ, VASP relaxed nine defect structures with PBEsol, and then, with r²SCAN, the best at each charge that the defect held. A relaxation stops, often at its first step in the second functional, once it is predicted to gain under 4 meV more in the first or 8 meV in the second, and that gain is counted. One that runs out of steps may have up to 50 meV left. The size correction (after Kumagai and Oba) uses a static permittivity of 7.4 to 7.7 by axis. Of three sites it is on the one that is lowest at a charge of −1, by 0.28 and 0.31 eV in PBEsol. Its other charges were started only there, and on another site its levels may differ.", "Each charge's spin was chosen in PBEsol, at a k-point that splits degenerate levels, so a higher one may be the true one. Only the nearest neighbours are listed, so longer bonds may be left out.", "The remaining notes are on the crystal's structure and ground state.", "A real form can lie above another if it is made at high pressure or temperature. DFT can also misrank two forms, as r²SCAN puts rutile above anatase, and hcp Co above bcc.", "The gap in r²SCAN is typically 20 to 30% too narrow, by our tests."], "caution": "Some of these results are doubtful; see the notes after them.", "values": {"host_band_gap_eV": 5.47, "stable_charges": [1, 0, -1], "transition_levels": [{"charges": "+1/0", "above_valence_band_eV": 0.88, "below_conduction_band_eV": 4.59}, {"charges": "0/-1", "above_valence_band_eV": 2.64, "below_conduction_band_eV": 2.83}]}, "structure": {"cell": {"a": 10.292, "b": 6.023, "c": 4.913}, "sites": [["Mg", "4a", 0, 0, 0], ["Mg", "4c", 0.2243, 0.25, 0.4928], ["Ge", "4c", 0.4053, 0.25, 0.9356], ["O", "4c", 0.06, 0.25, 0.7292], ["O", "4c", 0.4082, 0.25, 0.2883], ["O", "8d", 0.1647, 0.521, 0.2661]], "relaxed_in": "r²SCAN", "starting_structure": "a calculated one from the Materials Project"}, "ground_state": {"method": "r²SCAN", "program": "our DFT code", "energy_above_hull_meV_per_atom": 18, "magnetic_order": "none"}, "notes_on_the_results": {"notes": ["VASP then ran HSE06 on three of the defect's structures and on the perfect cell, with the atoms held. Those are the states that were stable in r²SCAN or might become so, and the hybrid hasn't tested any other charge. The valence-band top is the perfect cell's highest level, moved by r²SCAN's step from its k-point to the true top, and the gap of 5.5 eV is HSE06's by our DFT code.", "As the Fermi level rises through the gap, the defect's charge goes from +1 to 0, then −1. (+1/0) lies 0.88 eV above the valence-band top and 4.59 eV below the conduction-band bottom. (0/−1) lies 2.64 eV above the valence-band top and 2.83 eV below the conduction-band bottom.", "Counting from the valence-band top, the study from r²SCAN's energies, in the same gap, has (+1/0) at 1.10 eV; (0/−1) at 2.77 eV.", "At a charge of −1, it has 1 Ge at 1.72 Å and 3 Mg at 2.01 to 2.06 Å, where O had 1 Ge at 1.73 Å and 3 Mg at 2.06 to 2.14 Å. At a charge of 0, with one unpaired electron and 78% of the atoms' spin on one N, it has 1 Ge at 1.78 Å and 3 Mg at 2.10 to 2.13 Å, where O had 1 Ge at 1.73 Å and 3 Mg at 2.06 to 2.14 Å. At a charge of +1, with two unpaired electrons and 73% of the atoms' spin on one N, it has 1 Ge at 1.84 Å and 3 Mg at 2.20 to 2.29 Å, where O had 1 Ge at 1.73 Å and 3 Mg at 2.06 to 2.14 Å.", "HSE06 often makes so wide a gap too narrow, by a few tenths of an eV or, in the widest, by over 2 eV, so levels may lie further from one edge or both than is given, and one just inside the true gap may be missed.", "The remaining notes are on the crystal's structure and ground state.", "The crystal lies 18 meV per atom above another structure of this formula, a measured one (COD 9010486) in space group Fd-3m."]}, "run_times": {"this_property": ["Our DFT code, r²SCAN single point (28 atoms, 36 k-points): 12 s on 4 vCPUs (AMD EPYC).", "Our DFT code, HSE06 single point (28 atoms, 16 k-points): 42 s on 16 vCPUs (AMD EPYC).", "Our DFT code, r²SCAN single point with band energies (28 atoms, 64 k-points, bands at 4 k-points): 22 s on 4 vCPUs (AMD EPYC).", "Our DFT code, r²SCAN DFPT Γ-point phonons, permittivity and Born charges with their ground state (28 atoms, 36 k-points, further k-points of its own for the field's response): 74 s on 16 vCPUs (AMD EPYC).", "pydefect, finite-size charge corrections, 11 runs: 2 to 3 s each on 4 vCPUs, summing to 23 s.", "Its runs, timed or not, include those on the perfect crystal, and the semilocal search for the defect's structures."]}}